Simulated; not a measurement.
{"formula": "CoFeF4", "space_group": "Pnc2", "property": "orbital make-up of the electronic states", "method": {"name": "r²SCAN+U (U = 2.3 eV on Co and 2.5 eV on Fe), with Löwdin's projections of the states", "program": "our DFT code", "known_error": "In our tests on eleven compounds of Cr to Ni, VASP's U, which acts on other orbitals than our DFT code's, gave the d states 1 to 9 points more of the valence edge, in one made the lowest empty state another band's, and moved the d states' centre up by up to 0.4 eV and the anion's p down by up to 0.6 in the five where those were compared, while another choice of orbitals often changes a share by 10 to 60% of itself."}, "notes": ["Our DFT code projects the states on free atoms' orbitals, made orthogonal by Löwdin's method, and our own script averages over energy, so counts and shares are approximate.", "A shell's centre is the mean energy of the middle 80% of its filled states, over all its element's atoms, and its marks are the means around their 10% and 90% points. Its count includes its share of the bonds, so a formally empty shell has one too.", "What a shell has below the lowest energy that is counted, as in the 2s bands of N, O and F, is left out, so its count can be short.", "Energies are from the valence-band top, and states are counted down to −12 eV. A shell may have gaps between its marks, so its centre is a mean and needn't be a level. Weight in a distant band can pull a mark far out, and the centre too.", "The U lowers the filled states of the shell that it acts on and raises the empty ones, so these figures depend on its size.", "The shares of the highest filled and the lowest empty state are means over any states that are degenerate with them. Those within 0.3 eV can differ, since a flatter band nearby can outweigh that state.", "The rest of the states lies in shells that aren't named, such as most elements' outer s, or in no orbital, as between the atoms. Most metals' empty p shells aren't projected on, so their neighbours' counts and shares take in part of that weight.", "The remaining notes are on the crystal's structure and ground state.", "In our tests on five chlorides and bromides, the gap in r²SCAN with a U was up to 1.5 eV too narrow. We have tested no fluoride, whose gap may be several eV too narrow.", "r²SCAN+U can choose the wrong magnetic order, or give one to a crystal that really has none."], "caution": "The crystal's structure or ground state is in some doubt; see the notes after the results.", "values": {"filled_shells": {"Co 3d": {"electrons_per_atom": 7.1, "centre_eV": -3.42, "lower_mark_eV": -6.7, "upper_mark_eV": -1.4}, "Fe 3d": {"electrons_per_atom": 6.1, "centre_eV": -3.31, "lower_mark_eV": -6.7, "upper_mark_eV": -0.3}, "F 2p": {"electrons_per_atom": 5.7, "centre_eV": -5.45, "lower_mark_eV": -7.1, "upper_mark_eV": -3.3}}, "shares_within_0.3_eV_of_the_valence_band_top_percent": {"Fe 3d": 93, "F 2p": 6, "Co 3d": 1, "the rest": 1}, "shares_within_0.3_eV_of_the_conduction_band_bottom_percent": {"Co 3d": 96, "F 2p": 3, "Fe 3d": 1, "the rest": 1}, "shares_of_the_highest_filled_state_percent": {"Fe 3d": 91, "F 2p": 8, "Co 3d": 1}, "shares_of_the_lowest_empty_state_percent": {"Co 3d": 94, "F 2p": 3, "Fe 3d": 2, "the rest": 1}}, "structure": {"cell": {"a": 5.374, "b": 4.664, "c": 5.694}, "sites": [["Co", "2a", 0, 0, 0], ["Fe", "2b", 0.5, 0, 0.3009], ["F", "4c", 0.1635, 0.2331, 0.2651], ["F", "4c", 0.329, 0.7258, 0.5271]], "relaxed_in": "r²SCAN+U (U = 2.3 eV on Co and 2.5 eV on Fe)", "starting_structure": "a calculated one from the Alexandria database"}, "ground_state": {"method": "r²SCAN+U", "program": "our DFT code", "energy_above_hull_meV_per_atom": 21, "magnetic_order": "antiferromagnetic"}, "notes_on_the_results": {"notes": ["The remaining notes are on the crystal's structure and ground state.", "Another structure of this formula, one built by analogy with a form of NaMnF₄, in space group P2_1/c, lies 20 meV per atom below the crystal.", "The electrons with a U may settle in several states, and this is the lowest that a search found in this cell."]}, "run_times": {"this_property": ["Our DFT code, r²SCAN+U single point with density of states (12 atoms, 150 k-points, 1,320-point k-mesh for the density of states, spin-polarised): 2.0 min on 16 vCPUs (AMD EPYC)."]}}